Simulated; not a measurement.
{"formula": "BaTi6O12", "space_group": "P-1", "property": "effective masses", "method": {"name": "r²SCAN+U without spin–orbit coupling or phonons, as the bare bands' conductivity masses, averaged over each edge's carriers at 300 K", "program": "The DFT code and BoltzTraP2 26.3.1"}, "notes": ["A carrier's mass is the harmonic mean over directions.", "The distance to the next band is the least at one k-point, among the states within 0.1 eV of the edge.", "A density-of-states mass is that of one band with both spins which would hold as many carriers.", "The moments are held in their order, which a real crystal may have lost at 300 K. Another order, even of nearly the same energy, can halve or double a heavy mass.", "The calculated cell is nearly 3 copies of a smaller one. That folds the bands, so the next band can be the same one, brought from another wavevector.", "These masses can depend strongly on the U, and with the same U two codes differed by a quarter in one of our tests. Real carriers in such a crystal may hop as small polarons, which are left out.", "The remaining notes are on the crystal's structure and ground state.", "r²SCAN+U can choose the wrong magnetic order, or give one to a crystal that really has none.", "A U can give moments to a compound with one d electron that really has none, as it does the metal SrVO₃, and VO₂, whose ions really pair.", "With a U, an order of the d orbitals can distort a crystal far more than it really does."], "caution": "Some of these results are doubtful; see the notes after them.", "structure": {"cell": {"a": 8.413, "b": 8.425, "c": 8.506, "alpha": 105.2, "beta": 107.41, "gamma": 115.56}, "sites": [["Ba", "2i", 0.2241, 0.2256, 0.0065], ["Ti", "2i", 0.0127, 0.5033, 0.1868], ["Ti", "2i", 0.1706, 0.9872, 0.4791], ["Ti", "2i", 0.1743, 0.3555, 0.5221], ["Ti", "2i", 0.3121, 0.8286, 0.8148], ["Ti", "2i", 0.3437, 0.8327, 0.1797], ["Ti", "2i", 0.4998, 0.6892, 0.5195], ["O", "2i", 0.127, 0.8254, 0.615], ["O", "2i", 0.1341, 0.1749, 0.6417], ["O", "2i", 0.1554, 0.8009, 0.2781], ["O", "2i", 0.1584, 0.8101, 0.9493], ["O", "2i", 0.1831, 0.5469, 0.7104], ["O", "2i", 0.1863, 0.1501, 0.3503], ["O", "2i", 0.189, 0.5467, 0.0515], ["O", "2i", 0.199, 0.4956, 0.3758], ["O", "2i", 0.4555, 0.1434, 0.6174], ["O", "2i", 0.464, 0.4985, 0.6431], ["O", "2i", 0.4857, 0.1269, 0.946], ["O", "2i", 0.4894, 0.1269, 0.2774]], "relaxed_in": "r²SCAN+U (U = 1.4 eV on Ti)", "starting_structure": "a calculated one from the Materials Project"}, "values": {"electron_mass_mₑ": 5.4, "electron_masses_by_direction_mₑ": {"at 18° from the normal to the ac plane": 3.6, "at 8° from [1−11]": 4.9, "at 8° from [10−1]": 14}, "electron_density_of_states_mass_mₑ": 3.7, "effective_density_of_conduction_states_at_300_K_per_cm3": 1.8e+20, "distance_to_the_next_conduction_band_of_its_spin_eV": 0.04, "distance_to_the_conduction_bottom_of_the_other_spin_eV": 0.09, "hole_mass_mₑ": 7.8, "hole_masses_by_direction_mₑ": {"at 9° from [110]": 3.4, "at 6° from the normal to the ab plane": 18, "at 7° from [1−10]": 30}, "hole_density_of_states_mass_mₑ": 7.1, "effective_density_of_valence_states_at_300_K_per_cm3": 4.8e+20, "distance_to_the_next_valence_band_of_its_spin_eV": 0.0, "distance_to_the_valence_top_of_the_other_spin_eV": 2.79}, "ground_state": {"method": "r²SCAN+U", "program": "dft", "energy_above_hull_meV_per_atom": 0, "magnetic_order": "ferromagnetic"}, "notes_on_the_results": {"notes": ["The gap of these bands, 0.63 eV, is well under HSE06's, 1.29, but HSE06 can overstate the gaps of such compounds, so either may be the nearer.", "The remaining notes are on the crystal's structure and ground state.", "The crystal's relaxation began in space group I4/m with 38 atoms in the primitive cell, and didn't keep that symmetry."], "on_the_method": {"known_error": "We have no test on magnets or on bands as narrow as its electrons' and holes', whose masses depend strongly on the functional and the U, and whose real carriers often hop as small polarons."}}, "run_times": {"this_property": ["r²SCAN+U single point with band energies, 6 runs (38 atoms, 192 k-points, spin-polarised): from 1.7 min (bands at 2 k-points) to 4.1 min (bands at 320 k-points) on 16 vCPUs (AMD EPYC), summing to 19 min.", "BoltzTraP2, band interpolation and Boltzmann transport (38 atoms, 18 bands, 471 irreducible k-points): 11 s on 4 vCPUs (AMD EPYC).", "Together these used 5.0 vCPU-hours."]}}